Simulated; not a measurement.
{"formula": "NaGa2VO6", "space_group": "C2/c", "property": "relaxed structure and formation energy", "method": {"name": "r²SCAN", "program": "dft", "known_error": "On oxides and halides in our tests, it missed measured formation enthalpies by 0.07 eV per atom and volumes by 1% on average. Its competing phases and elements may have used any of our builds. Put on one zero, their energies agreed within 0.13 meV per atom in nine of ten, but about one magnetic run in fifty ended in another state."}, "notes": ["A learned potential took the relaxation's first steps, and DFT finished it. No distortion of lower symmetry was looked for, except any that an order of spins or orbitals brings, so the crystal may be unstable against one.", "The hull is built from a list of measured and predicted phases of these elements, in the same method. Most of those were relaxed by a learned potential and then loosely by DFT, which in a few left the potential's cell as it was.", "In our tests the cohesive energies of 22 transition metals missed by 0.4 eV per atom on average, and a compound carries its elements' errors in proportion.", "A label such as O1 counts that element's sites, in the structure's order.", "The formation energy is relative to bcc Na, α-Ga, bcc V and O₂ molecules.", "Our list of phases has no other structure of this formula, so none was compared.", "In a chromate or an alkali metal's vanadate, the gap in r²SCAN can be too wide, as four were by 15 to 23% in our tests."], "values": {"formation_energy_eV_per_atom": -2.237, "energy_above_hull_meV_per_atom": 58, "cohesive_energy_eV_per_atom": 5.08, "band_gap_eV": 3.14, "gap_is_direct": false, "least_direct_gap_eV": 3.17, "density_g_per_cm3": 3.89, "volume_Å3_per_atom": 13.2, "magnetic_order": "none", "dimensions_of_bonding": 3, "is_polar": false, "nearest_neighbours_Å": {"V–O": 1.7, "Ga–O": 1.85, "Na–O": 2.39}, "neighbours": {"Na": "8 O (6 at 2.39 to 2.57 and 2 at 3.19 Å) and 3 V (2 at 3.06 and 1 at 3.17 Å)", "Ga": "5 O at 1.85 to 2.07 Å [GaO₅ trigonal bipyramid]", "V": "4 O (2 at 1.70 and 2 at 1.72 Å) [VO₄ tetrahedron, angles 105 to 118°]", "O1": "1 V at 1.70 Å, 1 Ga at 1.90 Å (V–O–Ga 144°) and 1 Na at 2.57 Å", "O2": "3 Ga (2 at 1.85 and 1 at 2.07 Å) and 1 Na at 3.19 Å", "O3": "1 V at 1.72 Å, 1 Ga at 1.95 Å (V–O–Ga 135°) and 2 Na at 2.39 and 2.52 Å"}, "shortest_distances_of_other_pairs_Å": {"Ga–Ga": 2.89, "Ga–V": 3.39, "Na–Ga": 3.66, "Na–Na": 3.71}, "lowest_mixture_of_other_formulas": [{"formula": "Ga2O3", "space_group": "C2/m", "share_of_atoms": 0.5, "formation_energy_eV_per_atom": -2.087, "structure_is_from": "the Materials Project"}, {"formula": "NaVO3", "space_group": "C2/c", "share_of_atoms": 0.5, "formation_energy_eV_per_atom": -2.502, "structure_is_from": "the Materials Project"}], "energy_above_that_mixture_meV_per_atom": 58}, "structure": {"cell": {"a": 9.082, "b": 10.947, "c": 5.848, "beta": 114.77}, "sites": [["Na", "4e", 0, 0.104, 0.25], ["Ga", "8f", 0.1315, 0.4241, 0.1662], ["V", "4e", 0, 0.8143, 0.25], ["O", "8f", 0.096, 0.2653, 0.0231], ["O", "8f", 0.1186, 0.4394, 0.4729], ["O", "8f", 0.1326, 0.0898, 0.699]], "relaxed_in": "r²SCAN", "before_relaxation": {"source": "a calculated one from the Alexandria database", "space_group": "C2/c", "cell": {"a": 9.218, "b": 11.175, "c": 5.934, "beta": 114.64}, "sites": [["Na", "4e", 0, 0.1031, 0.25], ["Ga", "8f", 0.1313, 0.4246, 0.1655], ["V", "4e", 0, 0.8129, 0.25], ["O", "8f", 0.0948, 0.2666, 0.0242], ["O", "8f", 0.1185, 0.4404, 0.4716], ["O", "8f", 0.1333, 0.0908, 0.6995]]}}, "notes_on_the_results": {"notes": ["Through its 8 O, Na shares edges with 2 Na, 4 Ga and 3 V, and corners with 4 Ga. Through its 5 O, Ga shares edges with 2 Na and 2 Ga, and corners with 2 Na, 2 Ga (Ga–O–Ga 131°) and 2 V. Through its 4 O, V shares edges with 3 Na, and corners with 4 Ga.", "No moments survive from a start with parallel spins.", "The band gap is indirect, from a point near k = (0.44, 0.08, −0.24) to the zone-boundary point k = (0, 1, 0). The least direct gap lies at the zone-boundary point k = (0, 1, 0). Here k is in the reciprocal axes of the conventional cell."]}, "run_times": {"relaxation_and_ground_state": ["The learned potential PET-OMat, first guess at the structure, which DFT may not use (20 atoms): 13 s on 4 vCPUs (Intel Xeon).", "r²SCAN single point (20 atoms, 36 k-points, spin-polarised): 39 s on 4 vCPUs (Intel Xeon).", "r²SCAN single point (20 atoms, 168 k-points): 12 s on 16 vCPUs (Intel Xeon).", "r²SCAN relaxation (20 atoms, 36 k-points, 7 steps): 16 s on 16 vCPUs (Intel Xeon).", "r²SCAN single point with band energies (20 atoms, 36 k-points, bands at 65 k-points): 18 s on 16 vCPUs (Intel Xeon).", "r²SCAN single point with band energies (20 atoms, 36 k-points, bands at 16 k-points): 17 s on 4 vCPUs (Intel Xeon).", "Together these used 17 vCPU-minutes."]}}